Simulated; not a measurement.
{"film": "Ru", "face": "Ru(0001)", "precursor": "Ru(chd)(CO)3", "co_reactants": ["chd"], "abbreviations": {"chd": "1,3-cyclohexadiene, C6H8", "C6H6": "benzene, C6H6"}, "about": "A calculated cycle of thermal atomic layer deposition (ALD), in growth on one face of the film itself, so it says nothing of nucleation on another material. Its values are calculated, and use a measurement only where they say so. The precursor and the process may never have been tried, and volatility wasn't calculated. * marks an adsorbed species, (g) a gas and (s) a solid. Formulas show which atoms are joined, and no multiple bonds.", "caveat": "In rev-vdW-DF2's tests of this slab with Cl, CO and an adatom, a finer k-mesh than the energies' moved an energy of adsorption by up to 0.01 eV (0.5%), a wider cell (where the site was the same) by 0.01 eV (0.6%), and more held layers by 0.07 eV (3.3%), where the percentages are of those energies' mean size.", "series": ["Thermal ALD on Ru(0001) with chd, in which the metal's precursor changes", "Thermal ALD on Ru(0001) from Ru(chd)(CO)3, in which the co-reactant changes", "Thermal ALD from Ru(chd)(CO)3 and chd, in which the film or its face changes"], "conditions": "Ru(chd)(CO)3 at 10 Pa for 2 s, then chd at 100 Pa for 10 s, each followed by 5 s in vacuum.", "method": {"slab": "The slab was cut from the crystal at rev-vdW-DF2's lattice (a = 2.711, c = 4.276 Å), and is 6.4 Å thick, with its lowest 50% of atoms held.", "dft": "Plane-wave PAW DFT in our DFT code. Each adsorbed fragment and each step was calculated alone on a slab about 11 to 14 Å wide. Learned potentials proposed poses and paths, and rev-vdW-DF2 gave the structures and the adsorbates' harmonic vibrations. r²SCAN+rVV10, optB88-vdW and RPBE are single points on those. optB88-vdW is close kin to rev-vdW-DF2, so their agreement shows little. RPBE has no dispersion, and can leave a molecule unbound on those structures, which acts as a false barrier to its landing, so its kinetics means little for bulky precursors.", "network": "The steps were listed by rule: the loss of each ligand, the scissions of small fragments, chosen transfers of H and of ligands, and the ways to volatile products. A step outside that list may be faster. A metal complex or silane that any of our cycles doses is taken only in the pose in which it lands, even where a step makes it on the face. Some have a form that is lower by 0.2 to about 2 eV, so such a step can be far too slow. A larger ligand breaks down only by the one or two routes that a rough search with the learned potential PET-MAD found easiest, and takes H in one order. That choice matters: for one Ru precursor, adding other cycles' carbon fragments cut the growth 7 to 600 times, and the precursor's own deposition thousands of times.", "rates": "Harmonic transition-state theory, on the adsorbates' own modes less a saddle's lowest, with those under 50 cm⁻¹ raised to that, and ideal gases with their full entropy. There's no tunnelling, and equivalent paths count once. Diffusion and a molecule's landing in its adsorbed state are assumed to have no barrier. An atom joins or leaves a solid, with no barrier, as a bare adatom. On a flat face a lone one usually lies well above the solid, so the last ligand may leave more easily at a real step or island. A metal atom can also do so with one of the face's O, as at a kink, and in a further run with one halogen. Either can give etching, which may or may not be real. Where DFT's layers of a compound film's own elements, or of Al or Zn, gather into islands, atoms also pass straight between those and the solids, which can speed etching as well as growth, though a step's values are a lone adatom's. Other atoms first have to leave theirs.", "simulation": "Our own mean-field rate equations, with 15 sites a nm² and nothing fitted to measurements, ran from the clean face for up to 100 cycles. Residues can go on building up for thousands, so even a growth that isn't marked as still changing may later fall, or stop. By-products never return, one with a metal, Si or B but no C or H leaves no faster than its vapour pressure in that functional allows (where it isn't also a reactant, and the calculated solids and 100 Pa of O2 can make it up; RPBE's is often many powers of ten above the others', and can give false etching), and the face keeps its structure. In a cycle, residues stay on top and block the face, and a solid that their chemical potentials favour is only noted. The precursor was also run by itself, on the steps that all its cycles on this face share, and once more with its metal's carbides, nitrides, oxides and phosphides free to grow and one atomic layer of the film within reach. Any carbon of its own can also become graphite, with no barrier, in a third such run, and in no other. In those three its own O, and its N except on a nitride, are crowded as its other fragments are. No other solid has a surface of its own, so the model can miss the growth of an oxide that ends a real window. The cycles ended sooner only where they repeated exactly, or were very slow to integrate. Any others are marked as still changing if their deposit varied by over 5% plus 0.005 atoms a nm² in the last 30, unless they swing. A swing's mean can depend on the time steps. Bare foreign adatoms that are under 1e-20 a site name no solid, unless the face also holds islands of them, or bare carbon chains.", "crowding": "A fragment's binding weakens as in DFT's layers of it, or of one with the same two or more atoms other than H, and steeply beyond the densest, which a small cell can make too sharp for a large ligand. Any other, and NH3, is raised by the layer's spreading pressure times its van der Waals footprint, and if it's volatile by at most its binding. Any attraction in DFT's layers is left out, unless single atoms gather into islands. A gas with a calculated vapour pressure counts as volatile above 1e-4 Pa, a sharp switch that can itself start or stop the growth. Only this cycle's own layers lend their curves, so another cycle on this face may crowd the same fragment differently. A molecule that may lie on top of the layer takes almost no room, so one that evaporates slowly can pile up past a layer. A metal complex's saddle is raised as its reactants are, and any other by the mean of its two sides. There are no hydrogen bonds between unlike species, so NH3 and H2O are hindered too much. In 5678 of our rev-vdW-DF2 calculations of a fragment or a saddle in a layer of another, made after this rule was chosen, the mean rise was 0.52 eV, and 0.80 eV by this rule, whose mean error was 0.50 eV (77% of the rises' mean size). 40% of those layers were of O, CO, Cl or F, and 75% on pure metals. A full layer can jam, since a step's products need their whole size in it, which can give a false lack of growth. Growth can be very sensitive to those sizes: making one residue 7% smaller cut one cycle's a hundredfold, and giving fragments that differ only in H their own sizes, in place of one, moved some onsets by over 200 K, in several functionals alike. The model also assumes that H crowds only H, that bare metal atoms crowd only each other, that a co-reactant's own O, N, halogen, Si, B, Al or Zn species crowd only each other (but for O beside a halide or oxide precursor), and that all the rest crowd each other. In DFT's layers those groups do crowd each other. The assumption stands in for a real layer's defects and for reactions on top of it, so the groups' amounts can add up to more than a real face holds. One further run has a single group. Where a layer was calculated in two cells, and its lone fragment binds more strongly in the wider one than in the narrower, that gain is left out, as is any smaller repulsion."}, "checks_against_measurements": ["This model missed our pass mark against published processes (70% of each outcome right, and temperatures within 50 K, better than guessing their median and 75% in order). So did an earlier version, whose cases guided its changes. It ran at its own doses, on flat faces, and is fitted to no case, but wasn't built blind to any. Growth counted, self-limited or not, at any temperature that the paper tried, unless one foreign solid stayed favoured. The figures are rev-vdW-DF2's. Its new cases are too few for a pass. Of 6 processes that grew the metal, it grew it in 3, but all of those are just old cases with one more dose. In 6 that grew an oxide or a nitride, it grew no metal, but nothing else either. For 7 precursors, its temperatures of decomposition were a mean 219 K from the published ones (42% of the absolute temperature; +162 K with its sign), or 120 K (23%; +40 K) if their carbon can become graphite, against 85 K for guessing their median. Many of the published ones are only upper bounds, and one is disputed. On the old cases, which are no test of the changes, it grew the metal in 19 of the 24 that did (RPBE in 4, and rev-vdW-DF2 in 2 if every adsorbate crowds every other), and wrongly in 3 of the 11 that didn't. It was off by 78 K (16%; +58 K) in 18 lowest reported temperatures of growth, against 47 K for guessing, and by 267 K (50%; +255 K) in 8 of decomposition, or 126 K (24%; +37 K) with graphite, against 86 K. Temperatures outside 50 to 650 °C count as those ends, and without graphite 9 of the 15 precursors didn't decompose below 650 °C. Most of the processes that grew the metal burn the ligands of Ru, Rh or Ir, and none confirms the model's growth from a chloride, or of a silicide or an aluminide.", "Against the tabulated enthalpies of 26 whole reactions of 12 precursors (halides, carbonyls and RuO₄), for each molecule of precursor, the mean absolute error was 1.57 eV (47% of the mean size) in rev-vdW-DF2, 1.59 (47%) in r²SCAN+rVV10, 1.94 (57%) in optB88-vdW and 1.76 (52%) in RPBE. Every one was too far uphill in every method, so the methods' spread doesn't show this error. VASP repeated three of them in all but RPBE, and was a further 0.05 to 0.36 eV uphill (2% to 13% of the error). In rev-vdW-DF2, 93 differences between them of over 0.3 eV (5.1 on average) were 15% off, and 95% had the right sign. So rev-vdW-DF2 missed our pass mark (0.5 eV and 15%). For 3 that burn two precursors' ligands, the mean absolute error was 5.53 eV (8.9% of the mean size) in rev-vdW-DF2, 4.46 (7.1%) in r²SCAN+rVV10, 5.67 (9.1%) in optB88-vdW and 4.88 (7.8%) in RPBE. So rev-vdW-DF2 missed our pass mark (the same).", "Against 15 barriers of small molecules on Ru, Rh, Ir and NiAl, derived from measurements (three are those of functionals that match molecular beams, one of them RPBE), the mean absolute error was 0.41 eV (46% of the mean size) in rev-vdW-DF2, 0.50 (55%) in r²SCAN+rVV10, 0.35 (39%) in optB88-vdW and 0.16 (18%) in RPBE. On average rev-vdW-DF2 put the 7 from the gas 0.56 eV (77%) too low, the 5 splittings on the surface 0.29 eV (31%) too low and the 3 recombinations 0.28 eV (22%) too high. In rev-vdW-DF2, 29 differences between them of over 0.2 eV (0.87 on average) were 58% off, and 86% had the right sign. So rev-vdW-DF2 missed our pass mark (0.2 eV and 25%, with differences under 50% off and 85% right in sign). RPBE met it. Trends between faces are barely tested. No measured case had a halogen, a precursor or a large ligand, or was on Mo or a silicide.", "Against 9 binding energies of H, O and small molecules on Ru, Rh and Ir, derived from measurements, the mean absolute error was 0.33 eV (29% of the mean size) in rev-vdW-DF2, 0.49 (43%) in r²SCAN+rVV10, 0.33 (29%) in optB88-vdW and 0.29 (25%) in RPBE. In rev-vdW-DF2, all of them were too strong. RPBE's error is mostly that of NH₃ and two alkanes, which it binds too weakly or not at all. In rev-vdW-DF2, 7 differences between them of over 0.2 eV (0.61 on average) were 25% off, and 100% had the right sign. So rev-vdW-DF2 missed our pass mark (0.2 eV and 25%, with differences under 50% off and 85% right in sign). Trends between faces are barely tested. No measured case had a halogen, a precursor or a large ligand, or was on Mo or a compound."], "this_network": {"fragments": 69, "steps": {"with a saddle": 89, "with no saddle on their lowest proposed path": 2, "with an estimated top": 3}, "layers": 11}, "how_steps_are_given": "Each functional's list is the reaction energy and the barrier (electronic, in eV), and log10 of the rate constant per second at 200, 300 and 400 °C. All are for the bare face, and count from reactants that lie apart, so crowding changes them. A rate is the constant times each reactant's coverage, and a landing's is for one site at its dose's pressure. The bonds and the prefactor are rev-vdW-DF2's, and the prefactor goes with the electronic barrier at 300 °C. The lists of fastest steps rank only scissions, chosen transfers and desorption, and not additions or most other reverse steps, which may be faster.", "cycle": {"simulation": "rev-vdW-DF2's at 100 °C", "outcome": "unlimited growth, with solid C favoured", "its last cycle's balance for each Ru atom, to two figures, without traces but with side reactions, which an endless supply of gas can make huge": "Ru(chd)(CO)3(g) + 1.4e+07 chd(g) → Ru(s) + 0.27 cyclo[CH2CH2CH2CH2CHCH](g) + 1.4e+07 C6H6(g) + 3 CO(g) + 1.4e+07 H2(g)", "doubt": "For its gases to leave at 100 °C, the model's crowding has to weaken their binding: C6H6's by at least 1.2 eV. On a real face they may stay, or react in another way.", "route": "One closed route along that cycle's net flows, for one unit of Ru. Others run beside it, so its net reaction needn't be the balance. On balance this route takes up no chd.", "net": {"reaction": "Ru(chd)(CO)3(g) → Ru(s) + C6H6(g) + 3 CO(g) + H2(g)", "electronic energy, and free energy at 200, 300 and 400 °C with each gas at 1 bar, in eV": {"rev-vdW-DF2": [2.6, -0.44, -0.99, -1.54], "r²SCAN+rVV10": [2.89, -0.15, -0.7, -1.25], "optB88-vdW": [2.48, -0.57, -1.12, -1.66], "RPBE": [2.16, -0.88, -1.43, -1.98]}, "agreement": "The functionals agree on the sign at 300 °C, where they differ by up to 0.73 eV, or 69% of its mean size.", "by_other_methods": {"about": "Enthalpy at 298 K, partly from measurement. The gases and the solid's free atoms are in each method, in Gaussians, with rev-vdW-DF2's vibrations. The atoms condense by their elements' measured enthalpies of sublimation (CRC Handbook, 2000), and a compound forms from its elements in rev-vdW-DF2. It has no spin–orbit coupling, whose lowering of a heavy atom would put deposition further downhill. No rate or simulation uses it. Against the tabulated enthalpies of 12 reductions of gaseous halides and oxides by H₂, the mean absolute error was 0.46 eV (20% of the mean size) in ωB97M-V, 0.55 (23%) in ωB97M(2) and 0.35 (15%) in CCSD(T). So ωB97M-V missed our pass mark (0.5 eV and 15%). On the 26 reactions by which the slabs' methods were checked, the mean absolute error was 0.72 eV (21% of the mean size) in ωB97M-V, 0.85 (25%) in ωB97M(2) and 0.32 (9.4%) in CCSD(T). On the 3 that burn ligands, the mean absolute error was 1.68 eV (2.7% of the mean size) in ωB97M-V, 1.68 (2.7%) in ωB97M(2) and 0.32 (2.1%) in CCSD(T) (on the 1 that gave a value). No scored case had Rh or Ir.", "enthalpy_at_25_°C_eV": {"CCSD(T)": 1.58, "ωB97M-V": 1.03, "ωB97M(2)": 2.01}}}, "doses": [{"dose": "Ru(chd)(CO)3", "sum": "Ru(chd)(CO)3(g) → Ru(s) + C6H6(g) + 3 CO(g) + 2 H*", "steps": [{"step": "Ru(chd)(CO)3(g) → Ru(chd)(CO)3*", "rev-vdW-DF2": [-3.74, 0.0, 3.7, 3.7, 3.6], "r²SCAN+rVV10": [-4.39, 0.0, 3.7, 3.7, 3.6], "optB88-vdW": [-3.45, 0.0, 3.7, 3.7, 3.6], "RPBE": [-1.2, 0.0, 3.7, 3.7, 3.6]}, {"step": "Ru(chd)(CO)3* → Ru(cyclo[CH2CHCHCHCHCH])(CO)3* + H*", "rev-vdW-DF2": [-0.33, 0.54, 10.2, 10.9, 11.4], "r²SCAN+rVV10": [-0.39, 0.52, 10.5, 11.1, 11.6], "optB88-vdW": [-0.27, 0.59, 9.7, 10.5, 11.0], "RPBE": [0.07, 0.92, 6.2, 7.6, 8.6], "bonds_at_the_saddle": "C–H 1.42 Å", "log10_prefactor": 15.7}, {"step": "Ru(cyclo[CH2CHCHCHCHCH])(CO)3* → Ru(CO)3* + cyclo[CH2CHCHCHCHCH]*", "rev-vdW-DF2": [-1.02, 0.12, 12.1, 12.3, 12.5], "r²SCAN+rVV10": [-1.06, 0.16, 11.7, 12.0, 12.2], "optB88-vdW": [-1.04, 0.0, 13.0, 13.1, 13.1], "RPBE": [-1.02, 0.01, 13.0, 13.1, 13.1], "bonds_at_the_saddle": "Ru–C 2.49 Å", "log10_prefactor": 13.4}, {"step": "cyclo[CH2CHCHCHCHCH]* → C6H6* + H*", "rev-vdW-DF2": [-0.62, 0.47, 9.4, 10.1, 10.6], "r²SCAN+rVV10": [-0.7, 0.51, 9.0, 9.8, 10.3], "optB88-vdW": [-0.53, 0.53, 8.7, 9.5, 10.1], "RPBE": [-0.48, 0.55, 8.5, 9.4, 10.0], "bonds_at_the_saddle": "C–H 1.60 Å", "log10_prefactor": 14.2}, {"step": "C6H6* → C6H6(g)", "rev-vdW-DF2": [2.45, 2.45, -9.6, -5.1, -1.9], "r²SCAN+rVV10": [2.83, 2.83, -13.7, -8.5, -4.8], "optB88-vdW": [2.2, 2.2, -7.0, -2.9, -0.1], "RPBE": [0.64, 0.64, 9.6, 10.8, 11.6], "log10_prefactor": 16.4}, {"step": "Ru(CO)3* → Ru(CO)2* + CO*", "note": "Its top isn't a converged saddle, but is held where a learned potential's was.", "rev-vdW-DF2": [-0.11, 0.21, 11.0, 11.3, 11.6], "r²SCAN+rVV10": [-0.18, 0.24, 10.7, 11.1, 11.4], "optB88-vdW": [-0.08, 0.23, 10.8, 11.2, 11.5], "RPBE": [-0.05, 0.26, 10.4, 10.9, 11.2], "log10_prefactor": 13.2}, {"step": "Ru(CO)2* → Ru(CO)* + CO*", "rev-vdW-DF2": [0.18, 0.41, 9.1, 9.9, 10.5], "r²SCAN+rVV10": [0.25, 0.51, 8.0, 9.0, 9.7], "optB88-vdW": [0.07, 0.33, 10.0, 10.6, 11.1], "RPBE": [-0.23, 0.13, 12.1, 12.4, 12.6], "bonds_at_the_saddle": "Ru–O 3.27 Å", "log10_prefactor": 13.5}, {"step": "Ru(CO)* → Ru* + CO*", "rev-vdW-DF2": [-0.19, 0.27, 10.0, 10.5, 10.9], "r²SCAN+rVV10": [-0.21, 0.27, 9.9, 10.5, 10.8], "optB88-vdW": [-0.22, 0.26, 10.1, 10.5, 10.9], "RPBE": [-0.22, 0.31, 9.6, 10.2, 10.6], "bonds_at_the_saddle": "Ru–C 2.84 Å", "log10_prefactor": 12.9}, {"step": "CO* → CO(g)", "times": "3", "rev-vdW-DF2": [2.03, 2.03, -5.3, -1.7, 0.8], "r²SCAN+rVV10": [2.22, 2.22, -7.3, -3.4, -0.6], "optB88-vdW": [1.99, 1.99, -4.8, -1.3, 1.1], "RPBE": [1.65, 1.65, -1.2, 1.7, 3.7], "log10_prefactor": 16.2}, {"step": "Ru* → Ru(s)", "reaction_energy_eV": {"rev-vdW-DF2": -1.34, "r²SCAN+rVV10": -1.37, "optB88-vdW": -1.26, "RPBE": -1.24}}]}, {"dose": "chd", "sum": "2 H* → H2(g)", "steps": [{"step": "2 H* → H2*", "rev-vdW-DF2": [0.71, 0.75, 5.9, 7.5, 8.5], "r²SCAN+rVV10": [0.77, 0.79, 5.4, 7.0, 8.2], "optB88-vdW": [0.67, 0.72, 6.4, 7.9, 8.9], "RPBE": [0.66, 0.7, 6.5, 7.9, 9.0], "bonds_at_the_saddle": "H–H 1.18 Å", "log10_prefactor": 14.1}, {"step": "H2* → H2(g)", "rev-vdW-DF2": [0.52, 0.52, 9.1, 9.9, 10.5], "r²SCAN+rVV10": [0.69, 0.69, 7.3, 8.5, 9.3], "optB88-vdW": [0.44, 0.44, 9.9, 10.6, 11.1], "RPBE": [0.28, 0.28, 11.6, 12.0, 12.3], "log10_prefactor": 14.5}]}]}, "competing_reactions": {"fastest_steps_of_each_reactant_and_ligand": {"Ru(chd)(CO)3*": [{"step": "Ru(chd)(CO)3* → Ru(chd)(CO)2* + CO*", "rev-vdW-DF2": [-0.52, 0.2, 11.0, 11.4, 11.7], "r²SCAN+rVV10": [-0.49, 0.23, 10.7, 11.2, 11.5], "optB88-vdW": [-0.64, 0.11, 12.0, 12.2, 12.4], "RPBE": [-0.77, 0.14, 11.6, 11.9, 12.1], "bonds_at_the_saddle": "Ru–C 2.72 Å", "log10_prefactor": 13.2}, {"step": "Ru(chd)(CO)3* → Ru(cyclo[CH2CHCHCHCHCH])(CO)3* + H*", "values": "as above"}, {"step": "Ru(chd)(CO)3* → Ru(CO)3* + chd*", "note": "Its top isn't a converged saddle, but is held where a learned potential's was.", "rev-vdW-DF2": [-0.57, 1.55, -2.1, 0.7, 2.6], "r²SCAN+rVV10": [-0.62, 1.54, -2.0, 0.8, 2.7], "optB88-vdW": [-0.6, 1.49, -1.4, 1.2, 3.1], "RPBE": [-0.31, 1.98, -6.7, -3.1, -0.6], "log10_prefactor": 14.3}, {"step": "Ru(chd)(CO)3* → Ru(chd)(CO)3(g)", "rev-vdW-DF2": [3.74, 3.74, -19.1, -12.2, -7.3], "r²SCAN+rVV10": [4.39, 4.39, -26.0, -17.9, -12.2], "optB88-vdW": [3.45, 3.45, -16.0, -9.6, -5.2], "RPBE": [1.2, 1.2, 8.0, 10.2, 11.7], "log10_prefactor": 20.7}], "chd*": [{"step": "chd* → cyclo[CH2CHCHCHCHCH]* + H*", "rev-vdW-DF2": [-0.78, 0.02, 13.0, 13.1, 13.1], "r²SCAN+rVV10": [-0.83, 0.02, 13.0, 13.1, 13.1], "optB88-vdW": [-0.72, 0.09, 13.0, 13.1, 13.1], "RPBE": [-0.64, 0.1, 12.9, 12.9, 13.0], "bonds_at_the_saddle": "C–H 1.39 Å", "log10_prefactor": 13.2}, {"step": "chd* → chd(g)", "rev-vdW-DF2": [2.48, 2.48, -8.4, -3.8, -0.6], "r²SCAN+rVV10": [2.89, 2.89, -12.8, -7.4, -3.7], "optB88-vdW": [2.29, 2.29, -6.4, -2.1, 0.8], "RPBE": [0.72, 0.72, 10.3, 11.7, 12.6], "log10_prefactor": 18.0}], "CO*": [{"step": "CO* → CO(g)", "values": "as above"}, {"step": "CO* → C* + O*", "rev-vdW-DF2": [-0.25, 2.03, -8.7, -5.1, -2.5], "r²SCAN+rVV10": [-0.44, 2.07, -9.1, -5.4, -2.8], "optB88-vdW": [-0.18, 2.13, -9.8, -5.9, -3.2], "RPBE": [0.21, 2.42, -12.9, -8.5, -5.4], "bonds_at_the_saddle": "C–O 1.77 Å", "log10_prefactor": 12.8}]}, "the_precursor_alone": {"about": "One dose and purge of the precursor on the clean face at 400 °C, in rev-vdW-DF2's simulation.", "gases_given_off_less_taken_up_per_nm2": {"CO(g)": 370000, "H2(g)": 120000, "Ru(chd)(CO)3(g)": -120000, "C6H6(g)": 120000, "chd(g)": 2.4}, "left_on_each_nm2": {"CCHC*": 0.75, "C2*": 0.13}, "one_of_its_routes": "Ru(chd)(CO)3(g) → Ru(s) + C6H6(g) + 3 CO(g) + H2(g)", "steps": [{"step": "Ru(chd)(CO)3(g) → Ru(chd)(CO)3*", "values": "as above"}, {"step": "Ru(chd)(CO)3* → Ru(cyclo[CH2CHCHCHCHCH])(CO)3* + H*", "values": "as above"}, {"step": "Ru(cyclo[CH2CHCHCHCHCH])(CO)3* → Ru(CO)3* + cyclo[CH2CHCHCHCHCH]*", "values": "as above"}, {"step": "cyclo[CH2CHCHCHCHCH]* → C6H6* + H*", "values": "as above"}, {"step": "C6H6* → C6H6(g)", "values": "as above"}, {"step": "Ru(CO)3* → Ru(CO)2* + CO*", "values": "as above"}, {"step": "Ru(CO)2* → Ru(CO)* + CO*", "values": "as above"}, {"step": "Ru(CO)* → Ru* + CO*", "values": "as above"}, {"step": "CO* → CO(g)", "times": "3", "values": "as above"}, {"step": "2 H* → H2*", "values": "as above"}, {"step": "H2* → H2(g)", "values": "as above"}, {"step": "Ru* → Ru(s)", "values": "as above"}]}, "by_thermodynamics": {"about": "Each reactant's most favourable overall reaction by itself or with the film, whatever its rate, among the calculated solids and this network's gases, by rev-vdW-DF2's free energy at 300 °C.", "Ru(chd)(CO)3": {"reaction": "Ru(chd)(CO)3(g) → Ru(s) + 11/2 C(s) + 3/2 CO2(g) + 2 CH4(g)", "electronic energy, and free energy at 200, 300 and 400 °C with each gas at 1 bar, in eV": {"rev-vdW-DF2": [-3.62, -4.99, -5.26, -5.51], "r²SCAN+rVV10": [-3.72, -5.1, -5.36, -5.61], "optB88-vdW": [-3.59, -4.96, -5.23, -5.48], "RPBE": [-2.92, -4.29, -4.55, -4.81]}, "agreement": "The functionals agree on the sign at 300 °C, where they differ by up to 0.81 eV, or 16% of its mean size."}, "chd": {"reaction": "chd(g) → 4 C(s) + 2 CH4(g)", "electronic energy, and free energy at 200, 300 and 400 °C with each gas at 1 bar, in eV": {"rev-vdW-DF2": [-2.61, -3.19, -3.29, -3.38], "r²SCAN+rVV10": [-2.76, -3.33, -3.44, -3.53], "optB88-vdW": [-2.65, -3.22, -3.32, -3.42], "RPBE": [-2.14, -2.71, -2.81, -2.91]}, "agreement": "The functionals agree on the sign at 300 °C, where they differ by up to 0.63 eV, or 20% of its mean size."}}, "decomposition_in_the_gas": {"method": "Single points in Gaussian bases in our DFT code, on PBE0-D3(BJ) structures, for the single steps that a search with the learned potential OrbMol-v2 found likeliest. Saddles have transition-state theory's rates, and bonds that break without one a ceiling, from rejoining at every collision. The rates are for 10 Pa of the vapour in 100 Pa of N2, and are forward ones alone, so less is lost where the products rejoin. Surfaces, chains and routes of several steps aren't counted, and can be far faster. Against 5 measured rates of silanes' and aluminium alkyls' eliminations at high pressure, the rates were off by a mean factor of 18.1 in ωB97M-V, 19.8 in PBE0-D3(BJ) and 86.0 in r²SCAN-D4. As free-energy barriers, in ωB97M-V, 8 differences between them of over 0.2 eV (0.68 on average) were 29% off, and 100% had the right sign. So ωB97M-V missed our pass mark (tenfold, with differences under 50% off and 85% right in sign). No transition metal's rate was checked, nor the slowing at low pressure. These rates aren't in the simulation.", "Ru(chd)(CO)3": {"fastest_at_400_°C": "Ru(chd)(CO)3 → Ru(chd)(CO)2 + CO", "doubts": ["A cyclic diene can pass its hydrogens to the metal and on to another ligand, or lose them as H2, in several steps, which the total lacks."], "log10 of a ceiling on the calculated channels' forward rate per second at 200, 300 and 400 °C": {"ωB97M-V": [0.9, 4.0, 5.7], "PBE0-D3(BJ)": [-1.1, 2.3, 4.6], "r²SCAN-D4": [-1.6, 1.9, 4.3], "ωB97M(2)": [-0.6, 2.7, 4.9], "CCSD(T)": [0.6, 3.7, 5.6]}}, "chd": {"fastest_at_400_°C": "chd → cyclo[CH2CHCHCHCHCH] + H", "doubts": ["A molecule with a ring or a multiple bond often falls apart fastest by a shift of hydrogen, a retro-ene step or its ring's opening, which the total lacks."], "log10 of a ceiling on the calculated channels' forward rate per second at 200, 300 and 400 °C": {"ωB97M-V": [-17.9, -11.9, -7.6], "PBE0-D3(BJ)": [-15.8, -10.2, -6.2], "r²SCAN-D4": [-14.8, -9.3, -5.4], "ωB97M(2)": [-18.4, -12.3, -7.9], "CCSD(T)": [-18.5, -12.3, -8.0]}}}}, "simulated_growth": {"about": "Simulated every 25 °C. Growth is the metal's atoms a nm² in the last cycle, and counts from 0.15. It's unlimited, as in chemical vapour deposition, if it's over 30 or if a dose of the precursor by itself still deposits over a quarter as much after 200 to 1,900 s of it, on the shared steps, which lack any traps or routes that this cycle's add. That deposit may then still be changing, by tenfold or more. What one reactant deposits otherwise is named at about that share, and etching is a net loss of the metal. Such rates assume an endless supply of gas. Self-limited growth needn't be saturated, since the cycle may clear the residues that stop a reactant by itself. A window is where growth is self-limited, the metal's share of the deposit is within 9 at.% of the film's, the precursor doesn't go on depositing with its residues, and no foreign solid is named. One is named only if it's favoured at the end of every dose (in unlimited growth, of the precursor's), among the elements and the incomplete set of compounds, nearly all binary, that were calculated. The face also has to hold over one atom a nm² of each of its foreign elements, even if only in whole ligands, so a solid may be favoured within a window too. Of several, the one that gains most for each of its atoms is named, though another may be more stable. Where the cycles swing, and no solid passes that test in all of them, one that passes it in over half of them is named. All four functionals put every checked deposition from a halide, a carbonyl or RuO4 too far uphill, by about half of its enthalpy's mean size, so a lack of growth, or etching, may be false even where they agree.", "doubt": "The precursor's carbon has no sink in the model's main runs, so any that stays shuts the face, and limits the growth by assumption. A lack of deposition by the precursor alone, or a window's upper end, is therefore no sign that it's stable. In the other limit, if its carbon can also become graphite with no barrier, which may be too easy, the precursor alone first goes on depositing at 100 °C in rev-vdW-DF2. Only bare C atoms and chains become graphite, so any other fragments can jam the face, and delay that by over 100 K. ", "rev-vdW-DF2": {"outcomes": {"50 to 75 °C": "no growth of Ru", "100 to 350 °C": "unlimited growth, with solid C favoured", "375 to 500 °C": "no growth of Ru, with solid C favoured", "525 to 650 °C": "no growth of Ru, with solid C favoured; the precursor by itself deposits more if its residues can form RuC (which is unstable to its elements at 300 °C, and so stands for an impure film)"}, "°C": [100, 200, 250, 300, 350, 400], "Ru in a cycle": [0.82, 0.92, 11, 64, 310, 990, 0], "Ru from the precursor alone, with no sink for its carbon": [0.81, 42, 960, 100000], "Ru from the precursor alone, if its residues can form solids, and its carbon graphite, with no barrier": [0.81, 42, 960, 11000, 76000, 130000, 120000], "still_changing_in_the_last_cycle": "125 °C", "where_the_layer_swings_from_cycle_to_cycle_so_that_the_last_ones'_mean_is_given": "500 to 575 and 625 °C", "C left in broken ligands by its first dose": [0, 0, 0, 0.91, 4.7, 11], "at_75_°C_where_the_cycles_give_no_growth": {"left_on_each_nm2": {"CO*": 12, "H*": 5.3}, "most_limiting_step": "CO* → CO(g), in the dose and purge of Ru(chd)(CO)3. Its barrier on the bare face is 2.03 eV. Made ten times faster both ways, it raises the growth a few cycles later from 0.067 to 0.48, the most of 12 tried that pile up no residue. Over the last 20 of 200 more cycles the mean growth is 0.48 with that haste, and 0.067 without."}}, "r²SCAN+rVV10": {"outcomes": {"50 to 75 °C": "no growth of Ru", "100 to 400 °C": "unlimited growth, with solid C favoured", "425 to 525 °C": "no growth of Ru, with solid C favoured", "550 °C": "unlimited growth, with solid C favoured", "575 to 650 °C": "no growth of Ru, with solid C favoured; the precursor by itself deposits more if its residues can form RuC (which is unstable to its elements at 300 °C, and so stands for an impure film)"}, "°C": [100, 200, 250, 300, 350, 400], "Ru in a cycle": [0.19, 6.1, 2.9, 40, 360, 2200, 8100], "Ru from the precursor alone, with no sink for its carbon": [0.19, 6.9, 190, 2700, 5500, 12000, 57000], "Ru from the precursor alone, if its residues can form solids, and its carbon graphite, with no barrier": [0.19, 6.9, 190, 2800, 25000, 120000, 120000], "where_the_layer_swings_from_cycle_to_cycle_so_that_the_last_ones'_mean_is_given": "525 to 600 °C", "C left in broken ligands by its first dose": [0, 0, 0, 0.014, 0.17, 1.1], "at_75_°C_where_the_cycles_give_no_growth": {"left_on_each_nm2": {"H*": 13, "CO*": 12}, "most_limiting_step": "CO* → CO(g), in the dose and purge of Ru(chd)(CO)3. Its barrier on the bare face is 2.22 eV. Made ten times faster both ways, it raises the growth a few cycles later from 0.042 to 0.24, the most of 12 tried that pile up no residue. Over the last 20 of 200 more cycles the mean growth is 0.24 with that haste, and 0.042 without."}}, "optB88-vdW": {"outcomes": {"50 °C": "no growth of Ru", "75 to 375 °C": "unlimited growth, with solid C favoured", "400 to 425 °C": "no growth of Ru, with solid C favoured", "450 °C": "unlimited growth, with solid C favoured", "475 °C": "no growth of Ru, with solid C favoured", "500 °C": "unlimited growth, with solid C favoured", "550 to 575 °C": "no growth of Ru, with solid C favoured; the precursor by itself deposits more if its residues can form RuC (which is unstable to its elements at 300 °C, and so stands for an impure film)", "600 °C": "unlimited growth, with solid C favoured; the precursor by itself deposits more if its residues can form RuC (which is unstable to its elements at 300 °C, and so stands for an impure film)", "625 to 650 °C": "unlimited growth, with solid C favoured"}, "°C": [100, 200, 250, 300, 350, 400], "Ru in a cycle": [2.5, 99, 13, 70, 290, 960, 0], "Ru from the precursor alone, with no sink for its carbon": [100, 1900, 18000], "Ru from the precursor alone, if its residues can form solids, and its carbon graphite, with no barrier": [100, 1900, 19000, 89000, 130000, 120000], "still_changing_in_the_last_cycle": "575 °C", "where_the_layer_swings_from_cycle_to_cycle_so_that_the_last_ones'_mean_is_given": "450 to 525 °C", "C left in broken ligands by its first dose": [0, 0, 0, 6.3, 15], "at_50_°C_where_the_cycles_give_no_growth": {"left_on_each_nm2": {"CO*": 12}, "most_limiting_step": "CO* → CO(g), in the dose and purge of Ru(chd)(CO)3. Its barrier on the bare face is 1.99 eV. Made ten times faster both ways, it raises the growth a few cycles later from 0.017 to 0.12, the most of 10 tried that pile up no residue. Over the last 20 of 200 more cycles the mean growth is 0.12 with that haste, and 0.017 without."}}, "RPBE": {"°C": [100, 200, 250, 300, 350, 400], "Ru in a cycle": [1000, 430, 100], "Ru from the precursor alone, with no sink for its carbon": [900, 2700, 450, 110], "Ru from the precursor alone, if its residues can form solids, and its carbon graphite, with no barrier": [900, 2900, 7600, 12000], "still_changing_in_the_last_cycle": "125 to 175 and 325 to 625 °C", "C left in broken ligands by its first dose": [0, 0, 0, 0, 0.017, 0.49], "at_75_°C_where_the_cycles_give_no_growth": {"most_limiting_step": "None was confirmed. Making Ru(cyclo[CH2CHCHCHCHCH])* → Ru* + cyclo[CH2CHCHCHCHCH]* ten times faster both ways raises the growth a few cycles later from 0.093 to 0.15, the most of 8 tried that pile up no residue, but that gain fades. Over the last 20 of 200 more cycles the mean growth is 0.14 with that haste, and 0.093 without. No other step was followed so long."}}, "rev-vdW-DF2, if every adsorbate crowds every other": {"50 °C": "no growth of Ru", "75 °C": "no growth of Ru, with solid C favoured", "100 to 375 °C": "unlimited growth, with solid C favoured", "400 to 475 °C": "no growth of Ru, with solid C favoured", "500 to 525 °C": "unlimited growth, with solid C favoured", "550 °C": "no growth of Ru, with solid C favoured", "575 to 600 °C": "unlimited growth, with solid C favoured; the precursor by itself deposits more if its residues can form RuC (which is unstable to its elements at 300 °C, and so stands for an impure film)", "625 to 650 °C": "unlimited growth, with solid C favoured"}}, "one_simulated_cycle": {"about": "Cycle 100 of rev-vdW-DF2's simulation at 100 °C, on each nm². Only the largest amounts are given.", "doses": [{"dose": "Ru(chd)(CO)3", "gases_given_off_less_taken_up": {"CO(g)": 2.4, "H2(g)": 0.85, "C6H6(g)": 0.83, "Ru(chd)(CO)3(g)": -0.82}, "left_after_its_purge": {"CO*": 12, "H*": 3.6}}, {"dose": "chd", "gases_given_off_less_taken_up": {"chd(g)": -11000000, "C6H6(g)": 11000000, "H2(g)": 11000000, "cyclo[CH2CH2CH2CH2CHCH](g)": 0.22, "CO(g)": 0.072}, "left_after_its_purge": {"CO*": 12, "H*": 3.7, "CH*": 0.05}}]}, "simulated_window_up_to_400_°C": {"rev-vdW-DF2": "none", "r²SCAN+rVV10": "none", "optB88-vdW": "none", "RPBE": "none", "agreement": "No functional has one.", "rev-vdW-DF2, if every adsorbate crowds every other": "none"}}